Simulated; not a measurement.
{"formula": "Y2NCl3", "space_group": "C2/m", "property": "elastic stiffness", "method": {"name": "r²SCAN, from the stresses under strains of about 1% with the atoms relaxed, at 0 K", "program": "dft", "known_error": "In our tests of r²SCAN on semiconductors and insulators without moments, the bulk modulus was typically 6% from the measured one (167 crystals), and the shear modulus 4%, mostly too high (57)."}, "notes": ["The constants are the independent ones, in Voigt's notation, with x along a and y in the plane of a and b.", "The first three moduli are a polycrystal's, as Hill's means of Reuss's and Voigt's bounds, and they give the sound speeds and the Debye temperature. The hydrostatic bulk modulus is a single crystal's, in the limit of zero pressure. The minimum conductivity is Cahill's estimate of what vibrations alone would carry in the same solid fully disordered, at high temperature, and isn't the crystal's.", "An elastically stable crystal can still have unstable vibrations.", "The remaining notes are on the crystal's structure and ground state.", "The gap of a halide in r²SCAN is typically 25 to 35% too narrow, by our tests."], "caution": "Some of these results are doubtful; see the notes after them.", "structure": {"cell": {"a": 15.833, "b": 3.828, "c": 10.555, "beta": 120.33}, "sites": [["Y", "4i", 0.0872, 0, 0.454], ["Y", "4i", 0.3634, 0, 0.2075], ["N", "4i", 0.0761, 0, 0.6567], ["Cl", "4i", 0.1637, 0, 0.0131], ["Cl", "4i", 0.2743, 0, 0.3852], ["Cl", "4i", 0.4497, 0, 0.7532]], "relaxed_in": "r²SCAN", "starting_structure": "a measured one from the Crystallography Open Database"}, "values": {"bulk_modulus_GPa": 27.2, "shear_modulus_GPa": 19.3, "young_modulus_GPa": 46.9, "poisson_ratio": 0.21, "elastically_stable": true, "elastic_constants_GPa": {"C11": 26.9, "C12": 14.9, "C13": 11.1, "C22": 99.3, "C23": 21.4, "C33": 98.2, "C44": 14.7, "C55": 16.0, "C66": 22.9, "C15": 6.4, "C25": 5.1, "C35": 20.0, "C46": 4.0}, "density_g_per_cm3": 3.59, "hydrostatic_bulk_modulus_GPa": 19.0, "bulk_modulus_bounds_GPa": [19.0, 35.5], "shear_modulus_bounds_GPa": [16.1, 22.5], "universal_anisotropy_index": 2.9, "bulk_over_shear_modulus": 1.41, "young_moduli_along_x_y_z_GPa": [22.6, 88.4, 70.8], "linear_compressibilities_along_x_y_z_per_TPa": [37.8, 3.52, 11.3], "longitudinal_sound_speed_km_per_s": 3.84, "transverse_sound_speed_km_per_s": 2.32, "mean_sound_speed_km_per_s": 2.57, "debye_temperature_K": 269, "minimum_lattice_thermal_conductivity_W_per_m_K": 0.58}, "ground_state": {"method": "r²SCAN", "program": "dft", "energy_above_hull_meV_per_atom": 0, "magnetic_order": "none"}, "notes_on_the_results": {"notes": ["The crystal is so anisotropic that its polycrystal's moduli are only a rough guide.", "The remaining notes are on the crystal's structure and ground state.", "Its volume ends 5% larger than in the measured structure from which it began, which is beyond the usual error."]}, "run_times": {"this_property": ["r²SCAN relaxation in a fixed cell for the elastic constants, 9 runs (12 atoms, 81 k-points): from 9 s (1 step) to 20 s (5 steps) on 16 vCPUs (AMD EPYC), summing to 2.2 min."]}}